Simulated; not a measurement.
{"formula": "Ag3Bi3InSe8", "space_group": "R-3m", "property": "Bader charges", "method": {"name": "r²SCAN+rVV10, with Bader's analysis of the density", "program": "our DFT code", "known_error": "In our tests on over 100 crystals, our DFT code's and VASP's mean charges of an element differed by 0.01 e in the median, and by about 0.3 e at most, in perchlorates, where our DFT code's match a calculation with all the electrons."}, "notes": ["A Bader charge is not an oxidation state: in a salt it's usually smaller, and in an alloy it also counts how the atoms share the space.", "Our own script averages the atoms' charges, and gives any maximum of the density on a bond between two like atoms of a non-metal or metalloid to those atoms.", "Electrons between the atoms, as in an electride, count as an atom's unless the density has a maximum there.", "The values leave out spin–orbit coupling."], "values": {"mean_charges_e": {"Ag": 0.41, "Bi": 1.1, "In": 1.22, "Se": -0.72}, "mean_basin_volumes_Å3": {"Ag": 18.8, "Bi": 23.4, "In": 16.8, "Se": 28.8}}, "structure": {"cell": {"a": 8.155, "c": 19.517}, "sites": [["Ag", "9d", 0.5, 0, 0.5], ["Bi", "9e", 0.5, 0, 0], ["In", "3a", 0, 0, 0], ["Se", "6c", 0, 0, 0.245], ["Se", "18h", 0.1586, 0.8414, 0.0848]], "relaxed_in": "r²SCAN+rVV10", "starting_structure": "a calculated one from the Alexandria database"}, "ground_state": {"method": "r²SCAN+rVV10", "program": "our DFT code", "energy_above_hull_meV_per_atom": 15, "magnetic_order": "none"}, "notes_on_the_results": {"notes": ["The remaining notes are on the crystal's structure and ground state.", "The ground state's Fermi level lies about 0.4 eV below a gap of about 0.5 eV, with 1 hole between them for every 15 atoms."]}, "run_times": {"this_property": ["Our DFT code, r²SCAN+rVV10 single point with Bader charges (15 atoms, 6×6×6 k-mesh): 24 s on 16 vCPUs (Intel Xeon)."]}}